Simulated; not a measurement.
{"formula": "Ti2VSb", "space_group": "Ama2", "property": "relaxed structure and formation energy", "method": {"name": "r²SCAN", "program": "dft", "known_error": "On magnetic metals in our tests, it missed measured formation enthalpies by 0.08 eV per atom and volumes by 2% on average. Its competing phases and elements may have used any of our builds. Put on one zero, their energies agreed within 0.13 meV per atom in nine of ten, but about one magnetic run in fifty ended in another state."}, "notes": ["A learned potential took the relaxation's first steps, and DFT finished it. No distortion of lower symmetry was looked for, except any that an order of spins or orbitals brings, so the crystal may be unstable against one.", "The values with spin–orbit coupling rest on a further run, with no atom moved and the spins started along c. All the others leave it out.", "The hull is built from a list of measured and predicted phases of these elements, in the same method. Most of those were relaxed by a learned potential and then loosely by DFT, which in a few left the potential's cell as it was.", "In our tests the cohesive energies of 22 transition metals missed by 0.4 eV per atom on average, and a compound carries its elements' errors in proportion.", "The states at the Fermi level are averaged over about 0.1 eV.", "A label such as Ti1 counts that element's sites, in the structure's order.", "The formation energy is relative to ω-Ti (lower in r²SCAN than its usual form), bcc V and rhombohedral Sb.", "Our list of phases has no other structure of this formula, so none was compared.", "r²SCAN can give a metal moments that are too large, or that the real one lacks, and can choose the wrong order."], "caution": "Some of these results are doubtful; see the notes after them.", "structure": {"cell": {"a": 5.102, "b": 7.31, "c": 7.261}, "sites": [["Ti", "4a", 0, 0, 0], ["Ti", "4b", 0.25, 0.1213, 0.3739], ["V", "4b", 0.25, 0.376, 0.1245], ["Sb", "4b", 0.25, 0.2486, 0.7488]], "relaxed_in": "r²SCAN", "before_relaxation": {"source": "a calculated one from the Open Quantum Materials Database", "space_group": "Ama2", "cell": {"a": 5.097, "b": 7.207, "c": 7.234}, "sites": [["Ti", "4a", 0, 0, 0], ["Ti", "4b", 0.25, 0.1257, 0.3792], ["V", "4b", 0.25, 0.3753, 0.1275], ["Sb", "4b", 0.25, 0.2481, 0.7516]]}}, "values": {"formation_energy_eV_per_atom": -0.367, "energy_above_hull_meV_per_atom": 47, "cohesive_energy_eV_per_atom": 4.51, "band_gap_eV": 0.0, "states_at_fermi_level_per_eV_per_atom": 1.02, "unenhanced_sommerfeld_coefficient_mJ_per_K2_per_mol_of_atoms": 2.41, "density_g_per_cm3": 6.58, "volume_Å3_per_atom": 16.93, "magnetic_order": "antiferromagnetic", "kind_of_order_is_decided_in_this_method": true, "net_moment_μB_per_formula_unit": 0.0, "formation_energy_with_spin_orbit_eV_per_atom": -0.365, "band_gap_with_spin_orbit_eV": 0.0, "states_at_fermi_level_with_spin_orbit_per_eV_per_atom": 1.02, "dimensions_of_bonding": 3, "is_polar": true, "nearest_neighbours_Å": {"Ti–Ti": 2.55, "Ti–V": 2.55, "V–Sb": 2.86}, "neighbours": {"Ti1": "6 Ti (2 at 2.55, 2 at 3.13 and 2 at 3.18 Å, the nearest two 180° apart), 4 Sb (2 at 2.87 and 2 at 2.88 Å) and 4 V (2 at 3.14 and 2 at 3.16 Å)", "Ti2": "4 V (1 at 2.55, 1 at 2.60 and 2 at 3.13 Å), 4 Sb (3 at 2.87 and 1 at 2.88 Å) and 6 Ti (2 at 3.11, 2 at 3.13 and 2 at 3.18 Å)", "V": "8 Ti (2 at 2.55 to 2.60 and 6 at 3.13 to 3.16 Å), 4 Sb (2 at 2.86, 1 at 2.87 and 1 at 2.88 Å) and 2 V at 3.13 Å", "Sb": "4 V (2 at 2.86, 1 at 2.87 and 1 at 2.88 Å) and 8 Ti (5 at 2.87 and 3 at 2.88 Å) [icosahedron]"}, "lowest_mixture_of_other_formulas": [{"formula": "Ti2Sb", "space_group": "Cmce", "share_of_atoms": 0.75, "formation_energy_eV_per_atom": -0.551, "structure_is_from": "our own calculations"}, {"formula": "V", "share_of_atoms": 0.25}], "energy_above_that_mixture_meV_per_atom": 47}, "notes_on_the_results": {"notes": ["In its magnetic order, a distortion shifts atoms by up to 0.04 Å, which is averaged out in the structure that is given."]}, "run_times": {"relaxation_and_ground_state": ["The learned potential PET-OMat, first guess at the structure, which DFT may not use (8 atoms): 10 s on 4 vCPUs (AMD EPYC).", "r²SCAN single point, 4 runs (8 atoms): from 12 s (320 k-points, light settings) to 27 s (320 k-points, spin-polarised, light settings) on 4 vCPUs, summing to 83 s.", "r²SCAN single point, 12 runs (spin-polarised): from 10 s (8 atoms, 320 k-points, light settings) to 1.8 min (32 atoms, 192 k-points) on 16 vCPUs (AMD EPYC), summing to 7.6 min.", "r²SCAN relaxation, 3 runs (spin-polarised): from 27 s (8 atoms, 288 k-points, 9 steps) to 1.8 min (32 atoms, 72 k-points, 6 steps) on 16 vCPUs (AMD EPYC), summing to 3.3 min.", "r²SCAN single point with band energies (32 atoms, 192 k-points, bands at 95 k-points, spin-polarised): 3.8 min on 16 vCPUs (AMD EPYC).", "r²SCAN single point with density of states (32 atoms, 32 k-points, 256-point k-mesh for the density of states, spin-polarised): 61 s on 16 vCPUs (AMD EPYC).", "r²SCAN+SOC single point with density of states (32 atoms, 32 k-points, 256-point k-mesh for the density of states): 2.9 min on 16 vCPUs (AMD EPYC).", "Together these used 5.1 vCPU-hours."]}}